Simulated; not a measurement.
{"formula": "Sc2O3", "space_group": "Ia-3", "property": "the band gap in the modified Becke–Johnson potential, a semilocal stand-in for a hybrid", "method": {"name": "the mBJ potential, starting from the crystal as relaxed in r²SCAN", "program": "VASP 6.6.1", "run_in": "mBJ", "in_general": "Tran and Blaha's potential (2009) is made for gaps. It is self-consistent on the ground state's structure and magnetic order, without spin–orbit coupling. In our tests against measured gaps, it erred by 0.2 eV without bias for 29 common s–p semiconductors, where r²SCAN was 0.55 too low. mBJ averaged 0.7 too low for wide-gap insulators, 0.4 for empty d shells and 1.3 for copper(I). Open d shells can be far off. VASP gives the potential and its levels, and our own scripts find the band edges.", "caveats": ["The authors of mBJ fitted its two parameters to the measured band gaps of 23 solids, and this crystal may have been among them."]}, "values": {"band_gap_in_mBJ_in_eV": 5.03, "excess_of_the_least_direct_gap_over_the_band_gap_in_mBJ_in_eV": 0}, "structure": {"cell": {"a": 9.836}, "sites": [["Sc", "8a", 0, 0, 0], ["Sc", "24d", 0.2859, 0, 0.25], ["O", "48e", 0.0955, 0.1415, 0.6311]], "relaxed_in": "r²SCAN", "starting_structure": "a measured one from the Crystallography Open Database"}, "notes_on_the_results": {"notes": ["Band gap in mBJ, by VASP, on the structure that r²SCAN gave: 5.03 eV, direct, at Γ.", "The potential's strength c, which follows from the cell's mean of |∇ρ|/ρ, is 1.42. Becke and Johnson's own potential has c = 1.", "Band gap in r²SCAN itself, by our DFT code in the ground state: 4.44 eV, direct, at Γ."]}, "run_times": {"this_calculation": ["VASP, mBJ ground state and band-edge search (40 atoms, 3×3×3 k-mesh): 33 min on 16 vCPUs (Intel Xeon)."]}}